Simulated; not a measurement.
{"formula": "ThCu5Sn", "space_group": "Pnma", "property": "electric field gradients and quadrupole couplings", "method": {"name": "r²SCAN", "program": "dft", "known_error": "In our tests on 74 crystals, 83 quadrupole couplings of various elements lay typically 10% from the measured ones, and within 25% four times in five, though small ones can be far off."}, "notes": ["The gradients are for atoms at rest. Vzz is the tensor's principal value of largest size. A coupling is the size of eQVzz/h, for the isotope's tabulated quadrupole moment Q (Stone, IAEA, INDC(NDS)-0833, 2021). A site's number counts its element's sites in the structure's order.", "Spin–orbit coupling is left out, which can move the gradients at and beside Th and Sn. In our tests it moved some heavy elements' by next to nothing, and Bi's in Bi₂Se₃ by over half.", "We haven't compared a gradient at Th with measurement, so the known error doesn't cover it."], "caution": "Some of these results are doubtful; see the notes after them.", "structure": {"cell": {"a": 8.295, "b": 5.062, "c": 10.567}, "sites": [["Th", "4c", 0.2495, 0.25, 0.0566], ["Cu", "4c", 0.0688, 0.25, 0.6073], ["Cu", "4c", 0.3216, 0.25, 0.7449], ["Cu", "4c", 0.42, 0.25, 0.5184], ["Cu", "8d", 0.0727, 0.5014, 0.8133], ["Sn", "4c", 0.1351, 0.25, 0.3587]], "relaxed_in": "r²SCAN", "starting_structure": "a calculated one from the Materials Project"}, "values": {"sites": {"Th": {"Vzz_1e21_V_per_m2": 1.88, "asymmetry": 0.96, "isotope": "229Th", "quadrupole_coupling_size_MHz": 142, "highest_NQR_line_MHz": 37.7}, "Cu1": {"Vzz_1e21_V_per_m2": -5.17, "asymmetry": 0.98, "isotope": "63Cu", "quadrupole_coupling_size_MHz": 27.5, "highest_NQR_line_MHz": 15.8}, "Cu2": {"Vzz_1e21_V_per_m2": -3.66, "asymmetry": 0.81, "Vzz_axis": "at 31° to its shortest bond (to Cu)", "isotope": "63Cu", "quadrupole_coupling_size_MHz": 19.5, "highest_NQR_line_MHz": 10.7}, "Cu3": {"Vzz_1e21_V_per_m2": 5.93, "asymmetry": 0.72, "Vzz_axis": "at 85° to its shortest bond (to Cu)", "isotope": "63Cu", "quadrupole_coupling_size_MHz": 31.6, "highest_NQR_line_MHz": 17.1}, "Cu4": {"Vzz_1e21_V_per_m2": 3.62, "asymmetry": 0.98, "isotope": "63Cu", "quadrupole_coupling_size_MHz": 19.3, "highest_NQR_line_MHz": 11.1}, "Sn": {"Vzz_1e21_V_per_m2": -8.76, "asymmetry": 0.08}}}, "ground_state": {"method": "r²SCAN", "program": "dft", "energy_above_hull_meV_per_atom": 3, "magnetic_order": "none"}, "notes_on_the_results": {"notes": ["By Löwdin's projections, Cu1's d orbitals hold 9.72 electrons, and dxy + dx²−y² − (dxz + dyz)/2 − dz² is −0.02, with z along the axis of Vzz; Cu2's d orbitals hold 9.75 electrons, and dxy + dx²−y² − (dxz + dyz)/2 − dz² is −0.02, with z along the axis of Vzz; Cu3's d orbitals hold 9.68 electrons, and dxy + dx²−y² − (dxz + dyz)/2 − dz² is +0.01, with z along the axis of Vzz. These counts move charge from anions to cations, so they compare only between sites with like neighbours, and to about 0.03 electron. A positive imbalance makes Vzz more positive, but uneven p orbitals, which aren't counted, often outweigh it.", "At Th and Sn, a coarser mesh of k-points may change the gradient by up to a quarter, or by 0.04 × 10²¹ V/m² where it is small.", "Where the asymmetry is near 1, Vzz's sign and axis say little."]}, "run_times": {"this_property": ["r²SCAN single point with electric field gradients, 2 runs (28 atoms): 52 s (120 k-points) and 1.8 min (240 k-points) on 16 vCPUs (Intel Xeon).", "r²SCAN single point (28 atoms, 200 k-points): 60 s on 16 vCPUs (AMD EPYC).", "Together these used 59 vCPU-minutes."]}}